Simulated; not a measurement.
{"formula": "Tl2CeAg2Te4", "space_group": "C2/m", "property": "electric field gradients and quadrupole couplings", "method": {"name": "r²SCAN+rVV10", "program": "dft", "known_error": "In our tests on 74 crystals, 83 quadrupole couplings of various elements lay typically 10% from the measured ones, and within 25% four times in five, though small ones can be far off."}, "notes": ["The gradients are for atoms at rest. Vzz is the tensor's principal value of largest size. A site's number counts its element's sites in the structure's order.", "Spin–orbit coupling is left out, which can move the gradients at and beside Tl, Ce and Te. In our tests it moved some heavy elements' by next to nothing, and Bi's in Bi₂Se₃ by over half.", "We haven't compared a gradient at Tl with measurement, so the known error doesn't cover it.", "The remaining notes are on the crystal's structure and ground state.", "r²SCAN leaves the 4f electron of trivalent Ce at the Fermi level, which can make an insulator a metal. A partly filled 4f shell has several states in r²SCAN, and a calculation can end in one that is up to 0.1 eV per atom above the lowest.", "The ground state's two gaps alone don't show whether spin–orbit coupling has inverted the bands.", "r²SCAN+rVV10 puts Cu's and Ag's filled d levels too high, so such a compound's gap is typically 0.6 to 1.1 eV too narrow, and can close."], "caution": "Some of these results are doubtful; see the notes after them.", "structure": {"cell": {"a": 15.523, "b": 4.468, "c": 9.984, "beta": 128.14}, "sites": [["Tl", "4i", 0.3704, 0, 0.3001], ["Ag", "4i", 0.31, 0, 0.6252], ["Ce", "2a", 0, 0, 0], ["Te", "4i", 0.0743, 0, 0.3677], ["Te", "4i", 0.3383, 0, 0.9319]], "relaxed_in": "r²SCAN+rVV10", "starting_structure": "a calculated one, made by putting other elements into a structure from the Materials Project or the Crystallography Open Database and relaxing it with the learned potential PET-OMat"}, "values": {"sites": {"Tl": {"Vzz_1e21_V_per_m2": -3.37, "asymmetry": 0.68}, "Ag": {"Vzz_1e21_V_per_m2": -1.21, "asymmetry": 0.99}, "Ce": {"Vzz_1e21_V_per_m2": null}, "Te1": {"Vzz_1e21_V_per_m2": -16.3, "asymmetry": 0.64}, "Te2": {"Vzz_1e21_V_per_m2": 11.9, "asymmetry": 0.17}}}, "ground_state": {"method": "r²SCAN+rVV10", "program": "dft", "energy_above_hull_meV_per_atom": 2, "magnetic_order": "none"}, "notes_on_the_results": {"notes": ["In 10²¹ V/m², Vzz comes out as −6.6 (asymmetry 0.97) at Ce. That isn't given as a value, since the f shell may be partly filled, and this calculation can't be relied on for which of its orbitals are filled.", "By Löwdin's projections, Ag's d orbitals hold 9.86 electrons, and dxy + dx²−y² − (dxz + dyz)/2 − dz² is −0.01, with z along the axis of Vzz. These counts move charge from anions to cations, so they compare only between sites with like neighbours, and to about 0.03 electron. A positive imbalance makes Vzz more positive, but uneven p orbitals, which aren't counted, often outweigh it.", "Where the asymmetry is near 1, Vzz's sign and axis say little.", "The remaining notes are on the crystal's structure and ground state.", "Its Ce comes out tetravalent, with no moment, which is doubtful in a compound without N, O, F or Cl: in our tests Ce was trivalent in all 30 such compounds that had a gap and a measured structure, though most of their formulas ask for that. So the real crystal, if it exists, may have moments on Ce, and then a narrower gap or none, whatever the method's usual error."]}, "run_times": {"this_property": ["r²SCAN+rVV10 single point with electric field gradients (9 atoms, 135 k-points): 86 s on 4 vCPUs (Intel Xeon).", "r²SCAN+rVV10 single point (9 atoms, 135 k-points): 98 s on 4 vCPUs (Intel Xeon).", "Together these used 12 vCPU-minutes."]}}